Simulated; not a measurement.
{"formula": "Ag3PtCl8", "space_group": "C222", "property": "plasma frequency and Fermi velocity", "method": {"name": "r²SCAN+rVV10", "program": "The DFT code and BoltzTraP2 26.3.1", "known_error": "In our tests on 28 metals, its plasma frequencies missed the measured ones by 13% in the median and were mostly too high, most of all in the magnets Fe and FeSn, at 1.7 and 2.6 times the measured."}, "notes": ["BoltzTraP2 interpolated the bands from 833 irreducible k-points. The sums over the Fermi surface are at 300 K, without spin–orbit coupling. The plasma frequency is Drude's, unscreened. All electrons are taken to have one mean free path λ, which isn't calculated. Correlations that make electrons heavier are left out.", "These are the figures of the magnetic order that is given, and can change much with that order.", "The remaining notes are on the crystal's structure and ground state.", "Without a U, r²SCAN+rVV10 can turn an insulating oxide or halide with moments into a metal.", "r²SCAN+rVV10 can give a metal moments that are too large, or that the real one lacks, and can choose the wrong order."], "structure": {"cell": {"a": 6.987, "b": 10.76, "c": 7.652}, "sites": [["Ag", "2a", 0, 0, 0], ["Ag", "4k", 0.25, 0.25, 0.7634], ["Pt", "2d", 0, 0, 0.5], ["Cl", "4g", 0, 0.2403, 0], ["Cl", "4h", 0, 0.2169, 0.5], ["Cl", "8l", 0.2408, -0.0041, 0.711]], "relaxed_in": "r²SCAN+rVV10", "starting_structure": "a calculated one from the Alexandria database"}, "values": {"plasma_frequency_eV": 1.63, "rms_fermi_velocity_1e5_m_per_s": 2.07, "resistivity_times_mean_free_path_1e-16_ohm_m2": 58.0, "lowest_plasma_frequency_eV": 0.26, "highest_plasma_frequency_eV": 2.11, "resistivity_times_mean_free_path_along_best_axis_1e-16_ohm_m2": 37.1, "resistivity_times_mean_free_path_along_worst_axis_1e-16_ohm_m2": 345, "spin_polarisation_of_current_percent": 11}, "ground_state": {"method": "r²SCAN+rVV10", "program": "dft", "energy_above_hull_meV_per_atom": 27, "magnetic_order": "ferromagnetic"}, "notes_on_the_results": {"notes": ["The plasma frequency is 2.11 eV along a, 1.86 along c and 0.26 along b, with a root mean square of 1.63.", "The resistivity times λ is 37.1 × 10⁻¹⁶ Ω m² along a, 45.8 along c and 345 along b, with a harmonic mean of 58.0.", "The mean plasma frequency is 1.22 eV for the majority spin and 1.08 eV for the minority spin, which add in squares. In these sums the two spins have 0.08 and 0.48 states per eV and atom, with root-mean-square velocities of 3.99 and 1.50 × 10⁵ m/s. With one relaxation time, the current's spin polarisation is 11%, in favour of the majority spin.", "The remaining notes are on the crystal's structure and ground state.", "The ground state's Fermi level lies about 0.6 eV below a gap of about 0.4 eV, with 1 hole between them for every 12 atoms."]}, "run_times": {"this_property": ["r²SCAN+rVV10 single point with band energies, 8 runs (12 atoms, 360 k-points, spin-polarised): from 45 s to 2.8 min (both of those: bands at 320 k-points) on 16 vCPUs, summing to 12 min.", "BoltzTraP2, band interpolation and Boltzmann transport, 4 runs (12 atoms, 8 bands): from 2 s (138 irreducible k-points) to 6 s (833 irreducible k-points) on 4 vCPUs (Intel Xeon), summing to 15 s.", "Together these used 3.3 vCPU-hours."]}}